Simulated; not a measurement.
{"formula": "Cs4B9S9", "space_group": "P-1", "property": "surface energy and band edges", "of": {"face": "(0 0 1)", "termination": "Cs, with S at 1.04 Å beneath it as cut"}, "method": {"name": "r²SCAN on a slab, with HSE06 for the band edges that are marked so", "program": "dft", "known_error": "In our tests on ten faces, ionisation energies were on average 0.4 eV off in HSE06 and 0.8 in r²SCAN, and up to 1.1 and 1.7 too low (MgO), and seven faces' affinities 0.3 and 0.4 eV off on average, and up to 0.9 and 1.2; the surface energy is untested."}, "notes": ["The cut isn't flat, but goes round some atoms.", "The cut breaks 13.6 Cs–S (3.47 to 4.10 Å) bonds per nm², for the two new faces together.", "The slab is bare and stoichiometric. A learned potential (PET-OMat) chose its cut and starting positions, from which r²SCAN relaxed it, with its middle held. A reconstruction may have been missed.", "The remaining notes are on the crystal's structure and ground state.", "The gap in r²SCAN is typically 20 to 30% too narrow, by our tests."], "values": {"surface_energy_J_per_m2": 0.16, "ionisation_energy_eV": 4.12, "electron_affinity_eV": 0.66, "ionisation_energy_hse06_eV": 4.55, "electron_affinity_hse06_eV": 0.43, "tensile_surface_stress_averaged_over_directions_N_per_m": -0.1, "outer_atoms_move_out_from_slab_middle_A": {"Cs": -0.08}}, "structure": {"cell": {"a": 10.432, "b": 10.465, "c": 10.966, "alpha": 103.44, "beta": 92.16, "gamma": 109.7}, "sites": [["Cs", "2i", 0.0108, 0.1492, 0.3786], ["Cs", "2i", 0.3706, 0.1137, 0.13], ["Cs", "2i", 0.3821, 0.3156, 0.7594], ["Cs", "2i", 0.3787, 0.7445, 0.5297], ["B", "2i", 0.024, 0.3787, 0.8772], ["B", "2i", 0.0315, 0.6618, 0.98], ["B", "2i", 0.0413, 0.4906, 0.1456], ["B", "2i", 0.1332, 0.5615, 0.9179], ["B", "2i", 0.1395, 0.454, 0.0222], ["B", "2i", 0.1414, 0.628, 0.0843], ["B", "2i", 0.1793, 0.8522, 0.3007], ["B", "2i", 0.2302, 0.8237, 0.8565], ["B", "2i", 0.2574, 0.4288, 0.2501], ["S", "2i", 0.0107, 0.232, 0.7362], ["S", "2i", 0.0851, 0.8353, 0.9433], ["S", "2i", 0.1079, 0.4749, 0.2985], ["S", "2i", 0.2577, -0.0007, 0.4314], ["S", "2i", 0.2688, 0.6593, 0.8333], ["S", "2i", 0.2823, 0.776, 0.1935], ["S", "2i", 0.2864, 0.4115, 0.0812], ["S", "2i", 0.3296, 0.9651, 0.7981], ["S", "2i", 0.3697, 0.4067, 0.3607]], "relaxed_in": "r²SCAN", "starting_structure": "a measured one from the Crystallography Open Database", "slab": {"atoms": 88, "thickness_A": 21.2, "surface_cell": {"a": 10.43, "b": 10.46, "gamma": 109.7}}}, "ground_state": {"method": "r²SCAN", "program": "dft", "energy_above_hull_meV_per_atom": 0, "magnetic_order": "none"}, "notes_on_the_results": {"notes": ["Another cut of this face gives 0.16 J/m²."]}, "run_times": {"this_property": ["The learned potential PET-OMat, first guess at the structure, which DFT may not use (44 atoms): 14 s on 4 vCPUs (AMD EPYC).", "The learned potential PET-OMat, screening and relaxations of candidate slabs, 4 runs: from 2.3 min (at most 128 atoms, 1 face) to 7.5 min (at most 128 atoms, 12 faces) on 16 vCPUs, summing to 17 min.", "r²SCAN relaxation in a fixed cell, 9 runs (4 k-points, cell with vacuum): from 31 s (44 atoms, 5 steps) to 1.8 min (88 atoms, 7 steps) on 16 vCPUs (Intel Xeon), summing to 11 min.", "r²SCAN single point, 16 runs: from 8 s (44 atoms, 12 k-points) to 2.0 min (132 atoms, 4 k-points, cell with vacuum) on 16 vCPUs, summing to 10 min.", "r²SCAN single point with band energies, 5 runs: from 10 s (44 atoms, 8 k-points, bands at 1 k-point) to 4.8 min (132 atoms, 4 k-points, bands at 14 k-points, cell with vacuum) on 16 vCPUs (Intel Xeon), summing to 11 min.", "HSE06 single point with band energies (44 atoms, 8 k-points, bands at 1 k-point): 34 s on 32 vCPUs (Intel Xeon).", "HSE06 single point, 4 runs (cell with vacuum): from 49 s (44 atoms, 4 k-points) to 3.8 min (88 atoms, 4 k-points) on 16 vCPUs, summing to 9.6 min.", "Together these used 16 vCPU-hours.", "These runs were for 5 cuts of its faces together."]}}